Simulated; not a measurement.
{"formula": "Y3ScRu8", "space_group": "R3m", "property": "magnetic ground state among collinear orders", "method": {"name": "r²SCAN", "program": "dft", "known_error": "On metals with no moment on V to Ni or in an f shell in our tests, it told rightly whether a magnet has a net moment or is an antiferromagnet in 4 of 7, gave moments to 7 of 18 that have no magnetic order, and made weak magnets' moments several times too large. Its competing phases and elements may have used any of our builds. Put on one zero, their energies agreed within 0.13 meV per atom in nine of ten, but about one magnetic run in fifty ended in another state."}, "notes": ["The moments are spins alone, and a site's is that within a sphere whose radius is about 0.4 of its atom's shortest bond.", "A label such as Y1 counts that element's sites, in the structure's order."], "caution": "Some of these results are doubtful; see the notes after them.", "structure": {"cell": {"a": 5.275, "c": 25.841}, "sites": [["Y", "3a", 0, 0, 0], ["Y", "3a", 0, 0, 0.1258], ["Y", "3a", 0, 0, 0.5014], ["Sc", "3a", 0, 0, 0.6254], ["Ru", "3a", 0, 0, 0.3137], ["Ru", "3a", 0, 0, 0.8139], ["Ru", "9b", 0.1657, 0.8343, 0.8983], ["Ru", "9b", 0.1695, 0.8305, 0.3948]], "relaxed_in": "r²SCAN", "starting_structure": "a calculated one from the Alexandria database"}, "values": {"magnetic_order": "ferromagnetic", "kind_of_order_is_decided_in_this_method": false, "net_moment_μB_per_formula_unit": 1.43, "magnetisation_T": 0.08, "site_moments_μB": {"Y1": -0.04, "Y2": -0.05, "Y3": -0.06, "Sc": -0.09, "Ru1": 0.25, "Ru2": 0.24, "Ru3": 0.29, "Ru4": 0.17}, "spin_polarisation_at_fermi_level_percent": -38, "list_of_orders": [{"order": "parallel spins", "energy_meV_per_magnetic_atom": 0}, {"order": "no moments", "energy_meV_per_magnetic_atom": 4.0}]}, "ground_state": {"method": "r²SCAN", "program": "dft", "energy_above_hull_meV_per_atom": 37}, "notes_on_the_results": {"notes": ["By their coarse meshes of k-points, the list's energies can be several meV off.", "The polarisation is averaged over about 0.1 eV, and is negative since it favours the minority spin.", "The magnetic order is undecided, since the lowest states are too close to rank with confidence. One of them has no moments, and the values are for another. DFT often gives a metal weak moments that the real one lacks, so this one's may not be real.", "This is the lowest state found from ten collinear starts. The list's distances and energies, per Ru, are from rougher runs with fewer k-points, on the structure relaxed from parallel spins. With the full k-points, and relaxed only where that promised a gain, the best other state lies 3.2 meV per Ru higher."]}}